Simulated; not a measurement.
{"formula": "Cs2PuO4", "space_group": "I4/mmm", "property": "altermagnetism and spin splitting", "method": {"name": "r²SCAN+U (U = 1 eV on Pu)", "program": "dft", "known_error": "Its classing of a given order agreed with a second analysis for all 137 antiferromagnets in our tests, so it is as sure as the calculated order and structure."}, "notes": ["In the calculated order, spins are opposed in all of the Pu–Pu pairs at 4.41 Å and in none at 6.23 Å. The real crystal's pattern can be another.", "The values leave out spin–orbit coupling.", "The remaining notes are on the crystal's structure and ground state.", "The moments on plutonium are the spins alone, without the orbital moment, which opposes the spin and is usually as large or larger. The real moments on plutonium, and their order, may be quite different, or they may vanish.", "r²SCAN+U can choose the wrong magnetic order, or give one to a crystal that really has none."], "caution": "The crystal's structure or ground state is in some doubt; see the notes after the results.", "values": {"is_altermagnet": false, "largest_spin_moment_within_a_sphere_μB": 1.86}, "structure": {"cell": {"a": 4.408, "c": 14.765}, "sites": [["Cs", "4e", 0, 0, 0.3484], ["Pu", "2a", 0, 0, 0], ["O", "4c", 0, 0.5, 0], ["O", "4e", 0, 0, 0.1267]], "relaxed_in": "r²SCAN+U (U = 1 eV on Pu)", "starting_structure": "a calculated one from the Materials Project"}, "ground_state": {"method": "r²SCAN+U", "program": "dft", "energy_above_hull_meV_per_atom": 0, "magnetic_order": "antiferromagnetic"}, "notes_on_the_results": {"notes": ["It isn't an altermagnet, since a translation takes one spin's atoms to the other's, which makes the two spins' bands the same at every k-point. None of the orders that were searched is one.", "The remaining notes are on the crystal's structure and ground state.", "An order of the f orbitals strains the crystal by up to 0.3% and shifts atoms by up to 0.03 Å, which is averaged out in the structure that is given."]}}